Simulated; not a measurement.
{"formula": "In6IrO12", "space_group": "R-3", "property": "infrared spectrum", "method": {"name": "r²SCAN, from the harmonic vibrations at Γ and the Born charges, with those charges from Berry phases, and with the electronic permittivity in HSE06", "program": "dft", "known_error": "In our tests of r²SCAN on 200 measured infrared and Raman lines of 41 crystals, half of the frequencies were within 1.6% and nine in ten within 7%, soft ones worst, but no intensity was compared with a measurement; none of those tests was on a magnet."}, "notes": ["In our tests HSE06's electronic permittivity was 5% below the measured one in MnO, and 7 to 25% below PBEsol+U's in four oxides.", "By symmetry, the optical modes are 9Ag + 9Eg, seen in Raman spectra alone; and 9Au + 9Eu, seen in infrared spectra alone.", "Only a few kinds of bond are examined in naming a mode's motion, so it may also stretch others.", "The magnetic order has less symmetry than the atoms, and the modes are averaged over its domains, so any splitting that it causes is left out.", "The lines are at their harmonic, transverse frequencies. Stability away from Γ wasn't calculated. Intensities are areas, averaged over directions and for a mole of the formula as it's written. A relative one has the largest as 100, and is null where symmetry forbids the line. Brackets give the direction of the field that is absorbed. Only the main shares of the kinetic energy are given.", "The values leave out spin–orbit coupling.", "The remaining notes are on the crystal's structure and ground state.", "With spin–orbit coupling a gap in r²SCAN is usually too narrow, so it needn't be nearer the real one than the gap without.", "The magnetic orders were compared without spin–orbit coupling, which is strong on Ir, and can change which is lowest.", "r²SCAN can choose the wrong magnetic order, or give one to a crystal that really has none."], "caution": "The crystal's structure or ground state is in some doubt; see the notes after the results.", "values": {"infrared_active_lines": 18, "strongest_line_cm-1": 379, "its_intensity_km_per_mol": 3951, "total_intensity_km_per_mol": 19325, "highest_polar_longitudinal_frequency_cm-1": 695, "lines": [{"frequency_cm-1": 94, "symmetry": "Eg", "relative_intensity": null, "raman_active": true, "kinetic_energy": "In 90%"}, {"frequency_cm-1": 99, "symmetry": "Au (∥ c)", "relative_intensity": 0, "raman_active": false, "kinetic_energy": "In 92%"}, {"frequency_cm-1": 106, "symmetry": "Eu (⊥ c)", "relative_intensity": 15, "raman_active": false, "kinetic_energy": "In 66%, Ir 19%, O 16%"}, {"frequency_cm-1": 116, "symmetry": "Ag", "relative_intensity": null, "raman_active": true, "kinetic_energy": "In 68%, O 32%"}, {"frequency_cm-1": 128, "symmetry": "Ag", "relative_intensity": null, "raman_active": true, "kinetic_energy": "In 97%"}, {"frequency_cm-1": 133, "symmetry": "Eg", "relative_intensity": null, "raman_active": true, "kinetic_energy": "In 90%"}, {"frequency_cm-1": 149, "symmetry": "Eu (⊥ c)", "relative_intensity": 38, "raman_active": false, "kinetic_energy": "In 53%, O 29%, Ir 17%"}, {"frequency_cm-1": 165, "symmetry": "Au (∥ c)", "relative_intensity": 3, "raman_active": false, "kinetic_energy": "Ir 64%, In 26%"}, {"frequency_cm-1": 176, "symmetry": "Ag", "relative_intensity": null, "raman_active": true, "kinetic_energy": "In 86%"}, {"frequency_cm-1": 180, "symmetry": "Eu (⊥ c)", "relative_intensity": 15, "raman_active": false, "kinetic_energy": "In 85%"}, {"frequency_cm-1": 199, "symmetry": "Eg", "relative_intensity": null, "raman_active": true, "kinetic_energy": "O 53%, In 47%"}, {"frequency_cm-1": 204, "symmetry": "Au (∥ c)", "relative_intensity": 2, "raman_active": false, "kinetic_energy": "In 80%, O 19%"}, {"frequency_cm-1": 223, "symmetry": "Ag", "relative_intensity": null, "raman_active": true, "kinetic_energy": "O 60%, In 40%"}, {"frequency_cm-1": 261, "symmetry": "Eu (⊥ c)", "relative_intensity": 3, "raman_active": false, "kinetic_energy": "O 76%, Ir 16%"}, {"frequency_cm-1": 263, "symmetry": "Eg", "relative_intensity": null, "raman_active": true, "kinetic_energy": "In 58%, O 42%"}, {"frequency_cm-1": 269, "symmetry": "Au (∥ c)", "relative_intensity": 16, "raman_active": false, "kinetic_energy": "O 83%, In 15%"}, {"frequency_cm-1": 320, "symmetry": "Au (∥ c)", "relative_intensity": 71, "raman_active": false, "kinetic_energy": "O 90%"}, {"frequency_cm-1": 327, "symmetry": "Eg", "relative_intensity": null, "raman_active": true, "kinetic_energy": "O 97%"}, {"frequency_cm-1": 329, "symmetry": "Ag", "relative_intensity": null, "raman_active": true, "kinetic_energy": "O 100%"}, {"frequency_cm-1": 349, "symmetry": "Eu (⊥ c)", "relative_intensity": 19, "raman_active": false, "kinetic_energy": "O 91%"}, {"frequency_cm-1": 379, "symmetry": "Eu (⊥ c)", "relative_intensity": 100, "raman_active": false, "kinetic_energy": "O 79%"}, {"frequency_cm-1": 395, "symmetry": "Au (∥ c)", "relative_intensity": 7, "raman_active": false, "kinetic_energy": "O 89%"}, {"frequency_cm-1": 401, "symmetry": "Eg", "relative_intensity": null, "raman_active": true, "kinetic_energy": "O 94%"}, {"frequency_cm-1": 429, "symmetry": "Au (∥ c)", "relative_intensity": 8, "raman_active": false, "kinetic_energy": "O 93%"}, {"frequency_cm-1": 439, "symmetry": "Ag", "relative_intensity": null, "raman_active": true, "kinetic_energy": "O 99%"}, {"frequency_cm-1": 447, "symmetry": "Eg", "relative_intensity": null, "raman_active": true, "kinetic_energy": "O 95%"}, {"frequency_cm-1": 490, "symmetry": "Ag", "relative_intensity": null, "raman_active": true, "kinetic_energy": "O 100%"}, {"frequency_cm-1": 498, "symmetry": "Eu (⊥ c)", "relative_intensity": 78, "raman_active": false, "kinetic_energy": "O 92%"}, {"frequency_cm-1": 523, "symmetry": "Au (∥ c)", "relative_intensity": 23, "raman_active": false, "kinetic_energy": "O 95%"}, {"frequency_cm-1": 567, "symmetry": "Eu (⊥ c)", "relative_intensity": 31, "raman_active": false, "kinetic_energy": "O 97%"}, {"frequency_cm-1": 575, "symmetry": "Eg", "relative_intensity": null, "raman_active": true, "kinetic_energy": "O 99%", "motion": "stretches Ir–O"}, {"frequency_cm-1": 604, "symmetry": "Eu (⊥ c)", "relative_intensity": 39, "raman_active": false, "kinetic_energy": "O 95%", "motion": "stretches Ir–O"}, {"frequency_cm-1": 620, "symmetry": "Au (∥ c)", "relative_intensity": 18, "raman_active": false, "kinetic_energy": "O 97%"}, {"frequency_cm-1": 621, "symmetry": "Ag", "relative_intensity": null, "raman_active": true, "kinetic_energy": "O 94%"}, {"frequency_cm-1": 665, "symmetry": "Eg", "relative_intensity": null, "raman_active": true, "kinetic_energy": "O 99%"}, {"frequency_cm-1": 730, "symmetry": "Ag", "relative_intensity": null, "raman_active": true, "kinetic_energy": "O 100%", "motion": "stretches Ir–O"}]}, "structure": {"cell": {"a": 9.476, "c": 8.977}, "sites": [["In", "18f", 0.0367, 0.2514, 0.6458], ["Ir", "3a", 0, 0, 0], ["O", "18f", 0.0224, 0.2201, 0.3956], ["O", "18f", 0.0252, 0.1834, 0.8849]], "relaxed_in": "r²SCAN", "starting_structure": "a calculated one from the Alexandria database"}, "ground_state": {"method": "r²SCAN", "program": "dft", "energy_above_hull_meV_per_atom": 22, "magnetic_order": "antiferromagnetic"}, "notes_on_the_results": {"notes": ["The Born charges, as means over directions and each element's atoms, are 3.72 for In, 7.59 for Ir and −2.49 for O. A line's dipole needn't follow from the mean Born charges, since their principal values run from 3.07 to 4.52 for In and from −4.72 to −1.44 for O.", "The remaining notes are on the crystal's structure and ground state.", "The ground state's band edges weren't searched for again with spin–orbit coupling, so its gap with that may be too wide.", "Without a U, the gap in r²SCAN of a compound with moments on an open d shell can be several times too narrow."]}, "run_times": {"this_property": ["r²SCAN finite-difference Γ-point phonons with their ground state (38 atoms, 48 k-points, spin-polarised): 97 min on 16 vCPUs (AMD EPYC).", "r²SCAN single point with Berry-phase polarisation, 58 runs (38 atoms, 120 k-points, spin-polarised): 4.2 to 15 min each on 16 vCPUs, summing to 7.8 h.", "HSE06 single point (38 atoms, 24 k-points, spin-polarised): 1.9 min on 16 vCPUs (AMD EPYC).", "HSE06 DFPT permittivity and Born charges with their ground state (38 atoms, 24 k-points, spin-polarised): 92 min on 32 vCPUs (AMD EPYC).", "Together these used 200 vCPU-hours."]}}